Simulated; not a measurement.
{"formula": "VW4Mo4", "space_group": "Fmmm", "property": "Bader charges", "method": {"name": "r²SCAN, with Bader's analysis of the density", "program": "our DFT code", "known_error": "In our tests on over 100 crystals, our DFT code's and VASP's mean charges of an element differed by 0.01 e in the median, and by about 0.3 e at most, in perchlorates, where our DFT code's match a calculation with all the electrons."}, "notes": ["Sites are numbered by element in the order of the structure's list, and are given only where an element's atoms differ by 0.05 e or more.", "A Bader charge is not an oxidation state: in a salt it's usually smaller, and in an alloy it also counts how the atoms share the space.", "Our own script averages the atoms' charges, and gives any maximum of the density on a bond between two like atoms of a non-metal or metalloid to those atoms.", "Electrons between the atoms, as in an electride, count as an atom's unless the density has a maximum there.", "The values leave out spin–orbit coupling."], "values": {"mean_charges_e": {"V": 0.86, "W": -0.24, "Mo": 0.02}, "charges_of_unlike_sites_e": {"W1": -0.29, "W2": -0.19}, "mean_basin_volumes_Å3": {"V": 10.3, "W": 16.9, "Mo": 15.3}}, "structure": {"cell": {"a": 4.442, "b": 9.422, "c": 13.316}, "sites": [["V", "4a", 0, 0, 0], ["W", "8h", 0, 0.334, 0], ["W", "8i", 0, 0, 0.3338], ["Mo", "16m", 0, 0.1664, 0.1656]], "relaxed_in": "r²SCAN", "starting_structure": "a calculated one from the Alexandria database"}, "ground_state": {"method": "r²SCAN", "program": "our DFT code", "energy_above_hull_meV_per_atom": 7, "magnetic_order": "none"}, "run_times": {"this_property": ["Our DFT code, r²SCAN single point with Bader charges (9 atoms, 648 k-points): 60 s on 4 vCPUs (AMD EPYC)."]}}